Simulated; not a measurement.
{"formula": "Ca3Zn2In2", "space_group": "Cmmm", "property": "Bader charges", "method": {"name": "r²SCAN, with Bader's analysis of the density", "program": "our DFT code", "known_error": "In our tests on over 100 crystals, our DFT code's and VASP's mean charges of an element differed by 0.01 e in the median, and by about 0.3 e at most, in perchlorates, where our DFT code's match a calculation with all the electrons."}, "notes": ["A Bader charge is not an oxidation state: in a salt it's usually smaller, and in an alloy it also counts how the atoms share the space.", "Our own script averages the atoms' charges, and gives any maximum of the density on a bond between two like atoms of a non-metal or metalloid to those atoms.", "Electrons between the atoms, as in an electride, count as an atom's unless the density has a maximum there."], "structure": {"cell": {"a": 4.248, "b": 22.45, "c": 3.735}, "sites": [["Ca", "2a", 0, 0, 0], ["Ca", "4i", 0, 0.1643, 0], ["Zn", "4j", 0, 0.2794, 0.5], ["In", "4j", 0, 0.4141, 0.5]], "relaxed_in": "r²SCAN", "starting_structure": "a calculated one from the Alexandria database"}, "values": {"mean_charges_e": {"Ca": 1.32, "Zn": -0.75, "In": -1.24}, "mean_basin_volumes_Å3": {"Ca": 15.4, "Zn": 24.8, "In": 41.2}}, "ground_state": {"method": "r²SCAN", "program": "our DFT code", "energy_above_hull_meV_per_atom": 37, "magnetic_order": "none"}, "run_times": {"this_property": ["Our DFT code, r²SCAN single point with Bader charges (7 atoms, 528 k-points): 23 s on 4 vCPUs (AMD EPYC)."]}}